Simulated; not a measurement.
{"property": "binding energies and charge levels of a defect pair", "host": "In₀.₅Ga₀.₅As, with In and Ga in alternate (001) planes (the real alloy is mostly random)", "formula": "InGaAs2", "space_group": "P-4m2", "defect": "Te on a site of As next to Zn on a site of Ga", "symbol": "Te_As–Zn_Ga", "method": "The defects' values and the gaps are calculated by DFT, and not measured. The main ones are the hybrid HSE06's, with r²SCAN's beside them where those were obtained. The program is the DFT code, a plane-wave PAW code, at 420 eV, with one mean-value k-point in each supercell. In every functional the cell is held at r²SCAN's lattice, and the host's sites and the distances between them are r²SCAN's. At each charge r²SCAN relaxed many starts in the small cell (sites, bonds made or broken, spins and random moves), and the best of those in the main cell. HSE06 then relaxed the best few at the charges that might be stable, with further starts where a carrier might settle on one atom. In the main cell the lowest states' energies add r²SCAN's change from that k-point to a 2×2×2 mesh. Charged cells have Kumagai and Oba's correction (Phys. Rev. B 89, 195205), by our own code, with the static permittivity. Band edges are the perfect crystal's in the same functional, a hybrid's from a coarse mesh plus r²SCAN's change to a fine one, and they aren't shifted to the measured gap. As a check of the size, r²SCAN's lowest structures were relaxed again in the large cell. There is no spin–orbit coupling, dispersion term or vibrational energy. Each run's spin is collinear and fixed. Open shells with no net spin were tried only on dangling bonds in a covalent crystal, or where some moments had turned over by themselves. Holes on separate anions were mostly tried only with parallel spins, so their net spin is undecided.", "known_error": "Against 60 measured levels of pairs, most of them in Si and none a deep one in an oxide, this method's HSE06 missed by 0.09 eV on average and by at most 0.42, so close levels or spins may be in the wrong order, and 14 of the 60 came out metastable or at or beyond a band's edge. Against 18 measured binding energies HSE06 missed by 0.21 eV on average and by at most 0.74, nearly always binding too strongly. Other functionals' values weren't checked against measurements. Levels in wide-gap oxides and nitrides are probably less sure, since they move with the share of exact exchange. The large cell moved about 95% of r²SCAN's levels and bindings by 0.09 eV or less, though it tends to move a layered host's further. Searching 61 defects again, with three times the random moves, found a lower state in HSE06 for 5 of them, by 0.2 to 0.5 eV, and at 7 of 183 stable charges.", "definitions": "The two parts are nearest neighbours of their kinds of site, and an interstitial lies beside its partner or on an atom beside it. A binding energy is the separate parts' energy less the pair's, so it's positive where they attract. At a fixed charge the parts share it in the cheapest way that their counted states allow, which may leave a hole (h⁺) or an electron (e⁻) to the crystal. At a given Fermi level each has its own stable charge, and electrons come and go at that level. A neutral defect is the lowest of its neutral state and its charged ones with their carriers given to the crystal, at the band's edge or self-trapped. Each charge has the lowest sites, shape and spin that were found for it, so a level may join states on unlike sites. Levels are thermodynamic. Stable charges, structures and unlabelled values are HSE06's. A level at or just beyond an edge is of a localised state, and may lie inside the real gap, above all where HSE06's is too narrow. Another functional's values are for the same charges, from its own valence band, and may lie outside its own gap. They're left out where no such state was obtained in it, or its lowest isn't counted. A state isn't counted if a carrier has over 30% of its weight spread on the far half of the atoms, so shallow, hydrogen-like levels are missing, and such a donor or acceptor shows as charged across the gap. Nor is one in which the host breaks down at an extreme charge, by joining its anions with more holes than the parts bring or by further atoms leaving their sites, though most that have a milder charge's shape do count, as do most pairs with v_O at +2. Such states weren't searched in full. A state's energy is its cell's less the perfect cell's, with its electrons exchanged at the valence band's top and no reservoir for its atoms. Its nearest atoms are in Å from its middle. An atom's moment is the spin in its share of the cell, which can be a neighbour's dangling bond's. A small v is a vacancy.", "notes_with_values_in_HSE06_unless_they_name_another_method": [], "band_gap_eV": {"HSE06": 0.63, "r2SCAN": 0.29}, "binding_energies": {"at_fixed_charge": [{"reaction": "Te_As(+1) + Zn_Ga(-1) → Te_As–Zn_Ga(0)", "binding_eV": {"HSE06": 0.44, "r2SCAN": 0.42, "r2SCAN_in_the_large_cell": 0.42}}], "by_fermi_level_in_HSE06": [{"fermi_level": "the valence band's top", "reaction": "Te_As(+1) + Zn_Ga(-1) → Te_As–Zn_Ga(0)", "binding_eV": {"HSE06": 0.44}}, {"fermi_level": "mid-gap", "reaction": "Te_As(+1) + Zn_Ga(-1) → Te_As–Zn_Ga(0)", "binding_eV": {"HSE06": 0.44}}, {"fermi_level": "the conduction band's bottom", "reaction": "Te_As(+1) + Zn_Ga(-1) → Te_As–Zn_Ga(0)", "binding_eV": {"HSE06": 0.44}}], "between_neutral_defects_in_HSE06": {"binding_eV": {"HSE06": 1.06}, "with_their_carriers_in_the_crystal": ["Te_As(+1)", "Zn_Ga(-1)"]}, "further_apart_in_r2SCAN": {"charge": 0, "about": "Some pairings beyond nearest neighbours, on the nearest pair's kinds of site, each relaxed once at its spin, with no search. A negative energy means that it's bound more strongly.", "pairings": [{"sites_apart_Å": 4.84, "energy_above_the_nearest_pair_eV": {"r2SCAN": 0.19}}, {"sites_apart_Å": 5.01, "energy_above_the_nearest_pair_eV": {"r2SCAN": 0.19}}]}}, "stable_charges_in_HSE06": [0], "charge_transition_levels": [], "parts_alone": {"Te_As": {"stable_charges_in_HSE06": [1], "charge_transition_levels": []}, "Zn_Ga": {"stable_charges_in_HSE06": [-1], "charge_transition_levels": []}}, "states": [{"method": "HSE06, with r²SCAN's change to the finer mesh in its energy", "charge": 0, "stable_for_fermi_levels_eV": [0.0, 0.63], "net_spin_μB": 0, "structure": "One Te lies on a 4-fold site of As, with 1 Ga at 2.69 Å, 1 Zn at 2.75 Å and 2 In at 2.81 Å. One Zn lies on a 4-fold site of Ga, with 3 As at 2.44 to 2.46 Å and 1 Te at 2.75 Å. Those two atoms are 2.75 Å apart.", "energy_eV": {"HSE06": -1662.573}, "of_which_Kumagai_Oba_correction_eV": 0, "nearest_atoms": ["Te -1.15 0.00 -0.75", "Zn 1.15 0.00 0.75", "As 3.08 0.00 -0.76", "As 0.95 -2.11 2.00", "As 0.95 2.10 2.00", "Ga -3.40 0.00 0.72", "In -1.14 -2.23 -2.46", "In -1.14 2.24 -2.46"]}], "search": {"charges_tried": [-2, -1, 0, 1, 2], "r2SCAN_relaxations_in_the_small_cell": 233, "r2SCAN_relaxations_in_the_main_cell": 11, "HSE06_relaxations": 1}, "host_crystal": {"lattice": "relaxed in r²SCAN", "primitive_cell_Å": ["4.1527 0.0000 0.0000", "0.0000 4.1527 0.0000", "0.0000 0.0000 5.9236"], "atoms_Å": ["In 0.0000 0.0000 0.0000", "Ga 2.0764 2.0764 2.9618", "As 0.0000 2.0764 1.5987", "As 2.0764 0.0000 4.3249"], "static_permittivity_in_r2SCAN_xx_yy_zz": [13.7, 13.7, 13.3], "supercells": {"small": {"atoms": 64, "nearest_image_Å": 11.7}, "main": {"atoms": 216, "nearest_image_Å": 17.6, "matrix": [[3, -3, 0], [3, 3, 0], [0, 0, 3]], "k_point": [0.23, -0.23, -0.25]}, "large": {"atoms": 408, "nearest_image_Å": 24.2}}}, "run_times": ["search of many r²SCAN relaxations, four at a time, in the small cell, 9 runs (64 atoms): 988 to 2,797 s each on 16 vCPUs (AMD EPYC).", "r²SCAN relaxation, in the main cell, 14 runs: 7 to 22 s each on one H100.", "HSE06 band edges, in the primitive cell (4 atoms): 13 s on 32 vCPUs (AMD EPYC).", "r²SCAN band edges, in the primitive cell, 2 runs (4 atoms): 5 to 14 s each on 32 vCPUs (AMD EPYC).", "HSE06 relaxation, in the main cell, 2 runs: 20 to 21 s each on one H100.", "r²SCAN single point, in the main cell on 2×2×2 k-points, 6 runs: 13 s each on one H100.", "r²SCAN single point, in the main cell: 6 s on one H100.", "r²SCAN relaxation, in the large cell, 2 runs: 15 to 19 s each on one H100."]}